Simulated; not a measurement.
{"subject": "ZnSe with Sb on 3.12% of the Se sites (6.9×10²⁰ cm⁻³)", "series": ["Dopants on 3.12% of the Se sites of ZnSe (6.9×10²⁰ cm⁻³)", "Sb on Se in ZnSe"], "host": {"name": "ZnSe", "space_group": "F-43m", "conventional_vectors_ang": {"a": [5.667, 0.0, 0.0], "b": [0.0, 5.667, 0.0], "c": [0.0, 0.0, 5.667]}, "about": "Its lattice was relaxed beforehand in our DFT code, with r²SCAN.", "conduction_edge_at": "Γ", "valence_edge_at": "Γ"}, "cell": {"about": "One neutral dopant in a periodic cell with the undoped lattice, so the dopants form an ordered array, all of them substitutional, with no pairs, clusters or compensating defects. It doesn't show whether so much can be dissolved, or how much of it would be active in a real sample. In particular, one neutral dopant can't form a negative DX centre by taking another's electron.", "formula": "Zn32Se31Sb", "nearest_dopants_apart_ang": 11.3, "vectors_ang": [[11.333, 0.0, 0.0], [0.0, 11.333, 0.0], [0.0, 0.0, 11.333]]}, "structure": {"method": "r²SCAN in VASP 6.6.1 (our patched build), on a k-mesh of 3×3×3, through Γ, with our own optimiser. PBEsol first relaxed 6 starts with no symmetry in a cell of 64 atoms: the dopant on its site, with its neighbours moved out or in, with a bond broken in either of two ways, and shaken. r²SCAN then relaxed the lowest few there, each with the symmetry that it nearly had, and the best once more with no symmetry and a bond stretched. A form with less symmetry is taken only if it's lower by about 0.03 eV. In r²SCAN, a dopant whose valence differs from the replaced atom's began with a moment, and unless one is given lost it, or was lower without it. A hybrid's own relaxation, which wasn't run, might trap a carrier that this leaves free.", "site": "Se site, beside 4 Zn", "point_group": "-43m", "keeps_the_site's_symmetry": true, "dopant's_move_ang": 0.0, "bonds_ang": ["Zn 2.557", "Zn 2.557", "Zn 2.557", "Zn 2.557"], "moment_bohr_magnetons": 0.95, "the_replaced_atom's_bonds_ang": ["Zn 2.454", "Zn 2.454", "Zn 2.454", "Zn 2.454"], "atoms_near_the_dopant_ang": ["Sb 0.000 0.000 0.000", "Zn 1.476 -1.476 1.476", "Zn 1.476 1.476 -1.476", "Zn -1.476 -1.476 -1.476", "Zn -1.476 1.476 1.476", "Se 0.003 2.862 2.862", "Se -0.003 2.862 -2.862", "Se -0.003 -2.862 2.862", "Se 0.003 -2.862 -2.862", "Se 2.862 0.003 2.862", "Se 2.862 -0.003 -2.862", "Se 2.862 2.862 0.003", "Se 2.862 -2.862 -0.003", "Se -2.862 -0.003 2.862", "Se -2.862 0.003 -2.862", "Se -2.862 2.862 -0.003", "Se -2.862 -2.862 0.003"], "other_forms": [{"energy_over_it_eV": -0.03, "site": "Se site, beside 4 Zn", "point_group": "3m", "keeps_the_site's_symmetry": false, "dopant's_move_ang": 0.04, "bonds_ang": ["Zn 2.538", "Zn 2.538", "Zn 2.538", "Zn 2.700"], "moment_bohr_magnetons": 1.0}], "notes": ["Another site or form lies close, and the other methods might prefer it."]}, "lattice_strain": {"method": "r²SCAN in VASP 6.6.1 (our patched build): the doped cell's stress, less the undoped cell's and corrected for the plane waves' cutoff and the forces left on its atoms, over the host's stiffness. This is the strain that would free the cell, to first order, averaged over the dopant's orientations. It includes the free carriers' own effect. The bands below are at the undoped lattice, and the gap's further change is the undoped host's under this strain, in r²SCAN.", "known_error": "Against measured lattices, for 17 dopants in Si, Ge, diamond, GaAs, GaSb and two oxides, the median error in the strain over the dopants' density was 0.25 Å³, or 9%, with every sign right, which passed our check. In those oxides, Nb's in SrTiO₃ was 1% too large, and Sn's in In₂O₃ 37% too small. It has no layered host.", "mean_linear_strain_percent": 0.261, "linear_strain_over_the_dopants'_density_ang3": 3.8, "gap's_further_change_eV": -0.034}, "bands": {"method": "Each method is a self-consistent run in VASP 6.6.1 (our patched build) on the structure above, with a Gaussian smearing of 0.08 eV and no spin–orbit coupling. Our own script unfolds its orbitals by projecting them on the host's Bloch states. A doped cell's band edge is where most of the weight of the host's edge state has gone, so the dopant's own states may lie in the gap beyond it. Where the dopant splits degenerate states, an edge or valley is the mean of those that fold onto one k-point of the cell. Changes are from the same cell with no dopant, and an edge's own shift is against the mean potential at the cores of the host's atoms beyond the dopant's neighbours. A share on an atom is that of the weight within all the atoms' spheres. Carriers count as free where over half of their orbital (or 35%, if that gives a whole number of them) lies on the host's few states nearest the edge, or nearly all on its nearest dozen, and the edge itself holds some. Two filled orbitals that share one such state evenly count as one. The plane waves reach 430 eV, with the PAW files Sb_GW, Se_GW and Zn_GW. Levels are from the doped cell's valence edge, and their ranges are over the k-points that were run. The dopant's own are the states with over a quarter of their weight on it, within the energies that were looked at. For these levels, an edge that isn't well defined is taken as the undoped cell's, aligned by the potential at the cores, or, in a cell with no free carriers or partly filled band, as its lowest empty level, if that is higher.", "known_error": "Which of a dopant's carriers are bound, and its own levels, weren't checked against measurements, and one dopant in a cell can't be a mixture of charge states. Mo on 6.25% of In₂O₃'s In sites has no free electrons here in HSE06, though measured Mo-doped films have 2 to 5×10²⁰ cm⁻³. In our tests on F in ZnO and Al in Si, a cutoff of 620 eV with finer grids moved the meta-GGAs' change of gap, Fermi level and mass by at most 1%. For Al in 54 atoms of Si, a finer k-mesh moved HSE06's by 3%, 1% and under 1%. The array's shape matters. For 147 dopants in two shapes of cell, scaled to one concentration, r²SCAN's change of gap differed by a median of 0.012 eV (28% of it), and for one in ten by over 0.04 eV, or more than its own size.", "r²SCAN, a meta-GGA": {"k_mesh": "6×6×6, shifted off Γ", "spin": "It was started with a moment, and the array's moments are all parallel. An edge's level is the two spins' mean.", "outcome": "The dopant mixes so strongly with the host's valence band that its holes are neither clearly free nor clearly bound, so they are given no number, Fermi level or mass.", "moment_bohr_magnetons": {"cell": 0.97, "in_the_dopant's_sphere": 0.29, "in_its_neighbours'": 0.08}, "undoped_gap_eV": 1.851, "conduction_edge": {"shift_eV": 0.093, "weight_kept_percent": 97, "on_the_dopant_percent": 1.3, "minority_spin_over_majority_eV": 0.006}, "valence_edge": {"note": "It isn't well defined, since the dopant spreads its weight over levels that lie well apart.", "split_in_the_minority_spin_between": [{"shift_eV": -0.224, "weight_percent": 52}, {"shift_eV": 0.459, "weight_percent": 46}]}, "impurity_bands_in_the_gap": [{"spin": "majority", "mean_eV": 0.18, "range_eV": [0.06, 0.3], "filled_percent": 99, "on_the_dopant_percent": 31, "on_its_neighbours_percent": 14, "can_hold_electrons": 2}, {"spin": "minority", "mean_eV": 0.29, "range_eV": [0.09, 0.46], "filled_percent": 67, "on_the_dopant_percent": 37, "on_its_neighbours_percent": 17, "can_hold_electrons": 3}], "dopant's_own_levels": [{"shell": "p", "lies": "in the gap", "spin": "majority", "mean_eV": 0.1, "range_eV": [-0.12, 0.29], "filled_percent": 100, "on_the_dopant_percent": 33}, {"shell": "p", "lies": "in the gap", "spin": "minority", "mean_eV": 0.29, "range_eV": [0.09, 0.45], "filled_percent": 69, "on_the_dopant_percent": 37}], "energies_looked_at_eV": [-0.7, 4.3]}, "TASK, a meta-GGA made for band gaps": {"k_mesh": "6×6×6, shifted off Γ", "spin": "It was started with a moment, and the array's moments are all parallel. An edge's level is the two spins' mean.", "outcome": "The dopant mixes so strongly with the host's valence band that its holes are neither clearly free nor clearly bound, so they are given no number, Fermi level or mass.", "moment_bohr_magnetons": {"cell": 1.0, "in_the_dopant's_sphere": 0.32, "in_its_neighbours'": 0.1}, "undoped_gap_eV": 2.813, "conduction_edge": {"shift_eV": 0.079, "weight_kept_percent": 97, "on_the_dopant_percent": 1.1, "minority_spin_over_majority_eV": 0.009}, "valence_edge": {"note": "It isn't well defined, since the dopant spreads its weight over levels that lie well apart.", "split_in_the_minority_spin_between": [{"shift_eV": -0.221, "weight_percent": 56}, {"shift_eV": 0.525, "weight_percent": 43}]}, "impurity_bands_in_the_gap": [{"spin": "majority", "mean_eV": 0.21, "range_eV": [0.1, 0.32], "filled_percent": 100, "on_the_dopant_percent": 32, "on_its_neighbours_percent": 15, "can_hold_electrons": 2}, {"spin": "minority", "mean_eV": 0.38, "range_eV": [0.2, 0.52], "filled_percent": 67, "on_the_dopant_percent": 39, "on_its_neighbours_percent": 18, "can_hold_electrons": 3}], "dopant's_own_levels": [{"shell": "p", "lies": "in the gap", "spin": "majority", "mean_eV": 0.14, "range_eV": [-0.06, 0.31], "filled_percent": 100, "on_the_dopant_percent": 34}, {"shell": "p", "lies": "in the gap", "spin": "minority", "mean_eV": 0.37, "range_eV": [0.2, 0.51], "filled_percent": 68, "on_the_dopant_percent": 39}], "energies_looked_at_eV": [-0.7, 5.1]}, "LAK, a meta-GGA made for gaps and bonding": {"k_mesh": "6×6×6, shifted off Γ", "spin": "It was started with a moment, and the array's moments are all parallel. An edge's level is the two spins' mean.", "outcome": "The dopant mixes so strongly with the host's valence band that its holes are neither clearly free nor clearly bound, so they are given no number, Fermi level or mass.", "moment_bohr_magnetons": {"cell": 1.0, "in_the_dopant's_sphere": 0.31, "in_its_neighbours'": 0.09}, "undoped_gap_eV": 2.323, "conduction_edge": {"shift_eV": 0.088, "weight_kept_percent": 97, "on_the_dopant_percent": 1.2, "minority_spin_over_majority_eV": 0.008}, "valence_edge": {"note": "It isn't well defined, since the dopant spreads its weight over levels that lie well apart.", "split_in_the_majority_spin_between": [{"shift_eV": -0.272, "weight_percent": 41}, {"shift_eV": 0.328, "weight_percent": 57}]}, "impurity_bands_in_the_gap": [{"spin": "majority", "mean_eV": 0.22, "range_eV": [0.11, 0.33], "filled_percent": 100, "on_the_dopant_percent": 33, "on_its_neighbours_percent": 15, "can_hold_electrons": 2}, {"spin": "minority", "mean_eV": 0.39, "range_eV": [0.21, 0.54], "filled_percent": 67, "on_the_dopant_percent": 39, "on_its_neighbours_percent": 19, "can_hold_electrons": 3}], "dopant's_own_levels": [{"shell": "p", "lies": "in the gap", "spin": "majority", "mean_eV": 0.15, "range_eV": [-0.05, 0.31], "filled_percent": 100, "on_the_dopant_percent": 35}, {"shell": "p", "lies": "in the gap", "spin": "minority", "mean_eV": 0.39, "range_eV": [0.21, 0.52], "filled_percent": 68, "on_the_dopant_percent": 39}], "energies_looked_at_eV": [-0.7, 4.6]}, "no_result": {"HSE06": "It wasn't run in this cell."}}, "run_times": ["PBEsol relaxation of a doped cell in VASP, 6 runs (64 atoms): 483 to 752 s each on 8 vCPUs (AMD EPYC, Intel Xeon).", "r²SCAN relaxation of a doped cell in VASP, 4 runs (64 atoms): 877 to 9,969 s each on 32 vCPUs (AMD EPYC, Intel Xeon).", "r²SCAN stress of the doped cell in VASP (64 atoms): 2,349 s on 32 vCPUs (AMD EPYC).", "r²SCAN stress of the undoped cell in VASP (64 atoms): 1,134 s on 32 vCPUs (AMD EPYC).", "r²SCAN bands of the doped cell in VASP (64 atoms): 1,858 s on 32 vCPUs (AMD EPYC).", "r²SCAN bands of the undoped cell in VASP (64 atoms): 1,024 s on 32 vCPUs (AMD EPYC).", "TASK bands of the doped cell in VASP (64 atoms): 4,991 s on 32 vCPUs (AMD EPYC).", "TASK bands of the undoped cell in VASP (64 atoms): 1,232 s on 32 vCPUs (AMD EPYC).", "LAK bands of the doped cell in VASP (64 atoms): 2,602 s on 32 vCPUs (AMD EPYC).", "LAK bands of the undoped cell in VASP (64 atoms): 1,279 s on 32 vCPUs (Intel Xeon)."]}